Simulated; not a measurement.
{"formula": "TaFe9Al2", "space_group": "P4/mmm", "property": "magnetic moments under pressure", "method": {"name": "r²SCAN, from cells of slightly less and more volume with the shape and atoms relaxed, at 0 K", "program": "dft", "known_error": "In our tests of r²SCAN on three strongly magnetic metals, the net moment's fall with pressure was within 12% of the measured one in two of them, but three times too small in YFe₂, and in 29 crystals whose d ln m/d ln V was 1 or more, another meta-GGA found no magnetic order in half, and typically differed by a factor of two in the rest."}, "notes": ["The values leave out spin–orbit coupling.", "The remaining notes are on the crystal's structure and ground state.", "r²SCAN puts the magnetic metals Cr, Fe and Co too low in energy beside many of their compounds, so one that has been made can seem unstable, most of all where that element is among its competing phases.", "r²SCAN can give a metal moments that are too large, or that the real one lacks, and can choose the wrong order."], "caution": "Some of these results are doubtful; see the notes after them.", "structure": {"cell": {"a": 3.59, "c": 11.464}, "sites": [["Ta", "1a", 0, 0, 0], ["Fe", "1c", 0.5, 0.5, 0], ["Fe", "2e", 0, 0.5, 0.5], ["Fe", "2h", 0.5, 0.5, 0.3401], ["Fe", "4i", 0, 0.5, 0.1774], ["Al", "2g", 0, 0, 0.3384]], "relaxed_in": "r²SCAN", "starting_structure": "a guess, made by putting other elements into another crystal's structure, and relaxing or resizing it with learned potentials"}, "values": {"log_moment_slope_with_log_volume": 0.85, "hydrostatic_bulk_modulus_GPa": 173}, "ground_state": {"method": "r²SCAN", "program": "dft", "energy_above_hull_meV_per_atom": 88, "magnetic_order": "ferrimagnetic"}, "notes_on_the_results": {"notes": ["With 2% less and more volume (steps of 0.02 in ln V), and the shape and atoms relaxed, in the same magnetic order, the pressure changes by +3.74 and −3.16 GPa, which is a bulk modulus of 173 GPa. Each 1% of volume changes a by 0.26% and c by 0.47%.", "The integral of the spin density's size, which is 2.04 μB per atom, changes by −1.52% when squeezed and by +1.86% when stretched, so d ln m/d ln V is 0.85. The net moment changes by −0.159 and +0.262 μB per formula unit.", "Its elastic constants didn't settle whether the structure is mechanically stable, and these results are for it with its symmetry kept."]}, "run_times": {"this_property": ["r²SCAN relaxation in a fixed cell, 7 runs (12 atoms, 588 k-points, spin-polarised): from 27 s (3 steps) to 49 s (4 steps) on 16 vCPUs (Intel Xeon), summing to 4.2 min."]}}